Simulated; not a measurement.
{"series": "CH3CHC(C)O* + O* → CH2CHC(C)O* + OH*, on the clean faces of conductors", "what_changes": "the face", "about": "These values are gathered from the members' own records, and the series may have further members that aren't given here. A pair of members is compared in the methods that have both. The methods disagree on it if two put it in opposite orders, each by more than any stated margin, and it's otherwise too close to tell if one is within that margin. Signs are counted likewise. A percentage is null where the mean size is within the margin. Agreement between methods doesn't show that they're right.", "quantities": [{"quantity": "the reaction's energy, in eV", "methods_and_checks": ["Plane-wave PAW DFT. rev-vdW-DF2 made the structures and vibrations, from starts that learned potentials proposed, and r²SCAN+rVV10, optB88-vdW and RPBE are single points on those structures. optB88-vdW is close kin to rev-vdW-DF2, so their agreement shows little, and RPBE has no dispersion, so it binds large fragments too weakly. A star marks what is adsorbed. Each fragment is alone in its cell on a clean face, where a film that grows is crowded and rough. Energies are electronic, with no zero-point energy unless they say so. Against 9 binding energies of H, O and small molecules on Ru, Rh and Ir, derived from measurements, the mean absolute error was 0.33 eV (29% of the mean size) in rev-vdW-DF2, 0.49 (43%) in r²SCAN+rVV10, 0.33 (29%) in optB88-vdW and 0.29 (25%) in RPBE. In rev-vdW-DF2, all of them were too strong. RPBE's error is mostly that of NH₃ and two alkanes, which it binds too weakly or not at all. In rev-vdW-DF2, 7 differences between them of over 0.2 eV (0.61 on average) were 25% off, and 100% had the right sign. So rev-vdW-DF2 missed our pass mark (0.2 eV and 25%, with differences under 50% off and 85% right in sign). Trends between faces are barely tested. No measured case had a halogen, a precursor or a large ligand, or was on Mo or a compound."], "members": [{"member": "Mo(321)", "rev-vdW-DF2": 0.04, "r²SCAN+rVV10": -0.01, "optB88-vdW": 0.07, "RPBE": -0.1}, {"member": "Ru(10-15)", "rev-vdW-DF2": 0.12, "r²SCAN+rVV10": 0.08, "optB88-vdW": 0.16, "RPBE": 0.25}], "agreement": {"margin": 0.05, "all methods but RPBE": {"on_each_member's_sign": {"agree": 1, "disagree": 0, "too_close_to_tell": 1}, "on_each_pair's_order": {"agree": 1, "disagree": 0}}, "all methods": {"on_each_member's_sign": {"agree": 1, "disagree": 1}, "on_each_pair's_order": {"agree": 1, "disagree": 0}}, "r²SCAN+rVV10 against rev-vdW-DF2": {"on_each_member's_sign": {"agree": 1, "disagree": 0, "too_close_to_tell": 1}, "on_each_pair's_order": {"agree": 1, "disagree": 0}, "mean_difference": -0.045, "mean_absolute_difference_as_percent_of_the_mean_size": 56.2, "mean_absolute_difference_in_changes_between_members_as_percent_of_their_mean_size": 12.5}, "optB88-vdW against rev-vdW-DF2": {"on_each_member's_sign": {"agree": 1, "disagree": 0, "too_close_to_tell": 1}, "on_each_pair's_order": {"agree": 1, "disagree": 0}, "mean_difference": 0.035, "mean_absolute_difference_as_percent_of_the_mean_size": 43.8, "mean_absolute_difference_in_changes_between_members_as_percent_of_their_mean_size": 12.5}, "RPBE against rev-vdW-DF2": {"on_each_member's_sign": {"agree": 1, "disagree": 0, "too_close_to_tell": 1}, "on_each_pair's_order": {"agree": 1, "disagree": 0}, "mean_difference": -0.005, "mean_absolute_difference_as_percent_of_the_mean_size": 168.8, "mean_absolute_difference_in_changes_between_members_as_percent_of_their_mean_size": 337.5}}}, {"quantity": "the barrier, as the rise from the reactants to the highest of them, the top and the products, in eV", "methods_and_checks": ["Plane-wave PAW DFT. rev-vdW-DF2 made the structures and vibrations, from starts that learned potentials proposed, and r²SCAN+rVV10, optB88-vdW and RPBE are single points on those structures. optB88-vdW is close kin to rev-vdW-DF2, so their agreement shows little, and RPBE has no dispersion, so it binds large fragments too weakly. A star marks what is adsorbed. Each fragment is alone in its cell on a clean face, where a film that grows is crowded and rough. Energies are electronic, with no zero-point energy unless they say so. Against 15 barriers of small molecules on Ru, Rh, Ir and NiAl, derived from measurements (three are those of functionals that match molecular beams, one of them RPBE), the mean absolute error was 0.41 eV (46% of the mean size) in rev-vdW-DF2, 0.50 (55%) in r²SCAN+rVV10, 0.35 (39%) in optB88-vdW and 0.16 (18%) in RPBE. On average rev-vdW-DF2 put the 7 from the gas 0.56 eV (77%) too low, the 5 splittings on the surface 0.29 eV (31%) too low and the 3 recombinations 0.28 eV (22%) too high. In rev-vdW-DF2, 29 differences between them of over 0.2 eV (0.87 on average) were 58% off, and 86% had the right sign. So rev-vdW-DF2 missed our pass mark (0.2 eV and 25%, with differences under 50% off and 85% right in sign). RPBE met it. Trends between faces are barely tested. No measured case had a halogen, a precursor or a large ligand, or was on Mo or a silicide."], "members": [{"member": "Mo(321)", "rev-vdW-DF2": 1.41, "r²SCAN+rVV10": 1.51, "optB88-vdW": 1.39, "RPBE": 1.24}, {"member": "Ru(10-15)", "rev-vdW-DF2": 1.64, "r²SCAN+rVV10": 1.71, "optB88-vdW": 1.74, "RPBE": 1.92}], "agreement": {"margin": 0.05, "all methods but RPBE": {"on_each_member's_sign": {"agree": 2, "disagree": 0}, "on_each_pair's_order": {"agree": 1, "disagree": 0}}, "all methods": {"on_each_member's_sign": {"agree": 2, "disagree": 0}, "on_each_pair's_order": {"agree": 1, "disagree": 0}}, "r²SCAN+rVV10 against rev-vdW-DF2": {"on_each_member's_sign": {"agree": 2, "disagree": 0}, "on_each_pair's_order": {"agree": 1, "disagree": 0}, "mean_difference": 0.085, "mean_absolute_difference_as_percent_of_the_mean_size": 5.6, "mean_absolute_difference_in_changes_between_members_as_percent_of_their_mean_size": 13.0}, "optB88-vdW against rev-vdW-DF2": {"on_each_member's_sign": {"agree": 2, "disagree": 0}, "on_each_pair's_order": {"agree": 1, "disagree": 0}, "mean_difference": 0.04, "mean_absolute_difference_as_percent_of_the_mean_size": 3.9, "mean_absolute_difference_in_changes_between_members_as_percent_of_their_mean_size": 52.2}, "RPBE against rev-vdW-DF2": {"on_each_member's_sign": {"agree": 2, "disagree": 0}, "on_each_pair's_order": {"agree": 1, "disagree": 0}, "mean_difference": 0.055, "mean_absolute_difference_as_percent_of_the_mean_size": 14.8, "mean_absolute_difference_in_changes_between_members_as_percent_of_their_mean_size": 195.7}}}]}